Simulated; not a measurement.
{"material": "RhBi on CdS(000-1)", "family": "metallic compounds on III–V and II–VI semiconductors", "design": {"semiconductor": "CdS", "face": "(000-1)", "contact": "RhBi"}, "name": "RhBi on CdS(000-1)", "semiconductor": "CdS", "semiconductor_face": "(000-1)", "contact": "RhBi", "contact_structure": "relaxed from COD 9008914", "contact_space_group": "P6_3/mmc", "spin": "none, so any magnetic order is left out", "terminating_element": null, "segregated_element": null, "method": "Periodic cells of alternating semiconductor and contact, each with two interfaces and its own orientation of the contact, which takes the strain. The learned potential PET-MAD chose each cell's endings and arrangement. Our DFT code then relaxed all but the semiconductor's middle in r²SCAN (PAW, 480 eV). A barrier joins r²SCAN's Fermi level to the bulk's HSE06 band edges through the electrostatic potential in that middle, with spin–orbit coupling in the valence edge. It is the named face's, and the interface energy is the mean of that face's and the opposite one's. The interface energy is against the bulk semiconductor and the strained contact, whose strain energy is the learned potential's, at the chemical potentials given, which are in the middle of any range that is left free, and against the pure element for any added atoms. That with no reservoir has each cell at the potentials that favour it least, of those that the two crystals allow. A relaxation has settled once its forces are under 0.12 eV/Å and the next step promises under 0.03 eV, or once they are under 0.35 eV/Å and two steps have gained under 0.03 eV.", "check_against_measurements": {"summary": "This method failed its comparison with measurements on such contacts. Against 47 published barriers of cleanly laid contacts on III–V crystals, nearly all pure metals and two on an antimony-covered face, it was 0.30 eV off (root mean square), and 0.19 eV too low on average. The difference between two contacts on one crystal was 0.22 eV off, which is worse than the 0.17 eV of predicting none, though the difference between two semiconductors under one metal did beat that. These compounds, the ordered alloys and interface energies are unchecked. So these values are this method's, and aren't known to be a real contact's.", "properties": {}}, "notes": ["with one cell, the barrier is that of the arrangement found, and another search could give a different one", "on this polar face the barrier is rough, as the potential's slope in the semiconductor's middle is followed in a straight line to the face", "every interface is clean and at 0 K; the search lets the outer 3 to 4 Å of each crystal mix, which for a reactive metal can take up most or all of the contact, as that may be only 11 Å thick", "the search is short and can miss the lowest arrangement, and the barriers have no image lowering or band bending", "the k-mesh is shifted to leave out the zone's centre, so states at a band's very edge aren't sampled; a negative barrier means that the Fermi level lies in the band, and its size is rough", "VASP supplied the band edges' small steps from the k-mesh to the true extrema, and the spin–orbit shift", "the search could add or remove outer atoms, so the element that meets the contact needn't be the one that usually ends this face", "the comparison with measurements above has no II–VI crystal; in a separate one, electron barriers on ZnS, ZnTe and CdTe were nearly 0.4 eV too low"], "caution": "Some of these results are doubtful; see the notes after them.", "electron_barrier_eV": -0.04, "hole_barrier_eV": 2.2, "hse06_band_gap_eV": 2.16, "interface_energy_J_per_m2": 0.51, "interface_energy_with_no_reservoir_J_per_m2": 0.61, "values_are": "means over the cells", "cells_without_a_result": 0, "barrier_standard_error_eV": 0.14, "barrier_standard_error_is": "from the 0.14 eV by which such a contact's cells usually scatter", "chemical_potentials_against_the_elements_eV": {"Cd": -0.81, "S": -0.81, "Rh": -0.19, "Bi": -0.19}, "cells": [{"contact_face": "(0001)", "contact_strains_percent": [1.0, 1.0], "area_angstrom2": 45.2, "formula": "Bi18Cd24Rh15S24", "electron_barrier_eV": -0.04, "hole_barrier_eV": 2.2, "interface_energy_J_per_m2": 0.51, "rough_electron_barrier_at_the_opposite_face_eV": 0.51, "k_mesh": [4, 4, 1], "largest_force_eV_per_angstrom": 0.026, "relaxation_settled": true, "thickest_mixed_layer_angstrom": 0.0, "contact_atoms": 33, "contact_atoms_over_3.6_angstrom_from_the_semiconductors": 27, "structure_from_the_learned_potential": {"lattice_angstrom": [[6.256, 3.612, 0.0], [-6.256, 3.612, 0.0], [-2.112, 1.194, 44.191]], "species": ["Bi", "Bi", "Bi", "Rh", "Rh", "Rh", "Bi", "Bi", "Bi", "Cd", "Cd", "Cd", "S", "S", "S", "Cd", "Cd", "Cd", "S", "S", "S", "Cd", "Cd", "Cd", "S", "S", "S", "Cd", "Cd", "Cd", "S", "S", "S", "Cd", "Cd", "Cd", "S", "S", "S", "Cd", "Cd", "Cd", "S", "S", "S", "Cd", "Cd", "Cd", "S", "S", "S", "Cd", "Cd", "Cd", "S", "S", "S", "Bi", "Bi", "Bi", "Rh", "Rh", "Rh", "Bi", "Bi", "Bi", "Rh", "Rh", "Rh", "Bi", "Bi", "Bi", "Rh", "Rh", "Rh", "Bi", "Bi", "Bi", "Rh", "Rh", "Rh"], "cartesian_positions_angstrom": [[0.013, 7.227, -17.94], [2.098, 3.615, -17.94], [-2.072, 3.615, -17.94], [0.012, 2.413, -16.58], [-2.073, 6.025, -16.58], [2.098, 6.024, -16.58], [0.014, 4.819, -15.191], [-4.156, 4.819, -15.191], [4.185, 4.819, -15.191], [0.005, 4.824, -12.253], [2.09, 1.213, -12.253], [4.176, 4.824, -12.253], [6.262, 3.621, -11.421], [2.092, 3.621, -11.421], [-2.08, 3.621, -11.421], [0.002, 7.23, -8.852], [-2.083, 3.618, -8.852], [2.087, 3.618, -8.852], [0.002, 4.822, -8.054], [4.172, 4.822, -8.055], [-4.168, 4.822, -8.055], [-4.17, 4.816, -5.5], [-2.085, 1.204, -5.5], [0.0, 4.816, -5.5], [-2.085, 3.612, -4.666], [0.0, 0.0, -4.666], [2.085, 3.612, -4.666], [-2.085, 3.612, -2.112], [0.0, 0.0, -2.112], [2.085, 3.612, -2.112], [-4.17, 4.816, -1.277], [-2.085, 1.204, -1.277], [0.0, 4.816, -1.277], [-4.17, 4.816, 1.277], [-2.085, 1.204, 1.277], [0.0, 4.816, 1.277], [-2.085, 3.612, 2.112], [0.0, 0.0, 2.112], [2.085, 3.612, 2.112], [-2.085, 3.612, 4.666], [0.0, 0.0, 4.666], [2.085, 3.612, 4.666], [-4.17, 4.816, 5.5], [-2.085, 1.204, 5.5], [0.0, 4.816, 5.5], [2.076, 1.203, 8.037], [4.162, 4.814, 8.037], [-0.008, 4.814, 8.036], [2.077, 3.612, 8.878], [6.248, 3.61, 8.878], [-2.093, 3.611, 8.878], [2.068, 3.606, 11.409], [-2.102, 3.607, 11.409], [6.238, 3.608, 11.409], [2.068, 1.199, 12.256], [4.152, 4.812, 12.256], [-0.016, 4.811, 12.254], [2.072, 1.195, 15.038], [-0.013, 4.807, 15.038], [4.158, 4.807, 15.038], [-2.098, 3.605, 16.281], [6.243, 3.605, 16.281], [2.073, 3.605, 16.281], [2.072, 6.011, 17.74], [-0.013, 2.399, 17.74], [4.157, 2.399, 17.74], [2.07, 3.6, 19.134], [-2.1, 3.6, 19.134], [6.241, 3.6, 19.134], [2.072, 1.195, 20.555], [4.157, 4.806, 20.555], [-0.013, 4.806, 20.555], [2.072, 3.605, 21.97], [-2.098, 3.605, 21.97], [6.242, 3.605, 21.97], [-0.015, 2.4, 23.398], [2.07, 6.011, 23.398], [4.155, 2.4, 23.398], [2.068, 3.602, 24.79], [-2.102, 3.602, 24.79], [6.238, 3.602, 24.79]]}, "structure_relaxed_in_r2scan": {"lattice_angstrom": [[6.256, 3.612, 0.0], [-6.256, 3.612, 0.0], [-2.113, 1.182, 44.209]], "species": ["Bi", "Bi", "Bi", "Rh", "Rh", "Rh", "Bi", "Bi", "Bi", "Cd", "Cd", "Cd", "S", "S", "S", "Cd", "Cd", "Cd", "S", "S", "S", "Cd", "Cd", "Cd", "S", "S", "S", "Cd", "Cd", "Cd", "S", "S", "S", "Cd", "Cd", "Cd", "S", "S", "S", "Cd", "Cd", "Cd", "S", "S", "S", "Cd", "Cd", "Cd", "S", "S", "S", "Cd", "Cd", "Cd", "S", "S", "S", "Bi", "Bi", "Bi", "Rh", "Rh", "Rh", "Bi", "Bi", "Bi", "Rh", "Rh", "Rh", "Bi", "Bi", "Bi", "Rh", "Rh", "Rh", "Bi", "Bi", "Bi", "Rh", "Rh", "Rh"], "cartesian_positions_angstrom": [[0.014, 7.232, -17.986], [2.099, 3.621, -17.986], [-2.072, 3.621, -17.986], [0.013, 2.414, -16.6], [-2.072, 6.026, -16.6], [2.099, 6.026, -16.6], [0.014, 4.801, -15.216], [-4.157, 4.801, -15.216], [4.184, 4.801, -15.216], [0.007, 4.833, -12.283], [2.092, 1.222, -12.283], [4.178, 4.833, -12.283], [6.263, 3.627, -11.428], [2.092, 3.627, -11.428], [-2.078, 3.627, -11.428], [0.004, 7.231, -8.88], [-2.081, 3.619, -8.88], [2.089, 3.619, -8.88], [0.004, 4.824, -8.046], [4.174, 4.824, -8.046], [-4.167, 4.824, -8.046], [-4.17, 4.816, -5.5], [-2.085, 1.204, -5.5], [0.0, 4.816, -5.5], [-2.085, 3.612, -4.666], [0.0, 0.0, -4.666], [2.085, 3.612, -4.666], [-2.085, 3.612, -2.112], [0.0, 0.0, -2.112], [2.085, 3.612, -2.112], [-4.17, 4.816, -1.277], [-2.085, 1.204, -1.277], [0.0, 4.816, -1.277], [-4.17, 4.816, 1.277], [-2.085, 1.204, 1.277], [0.0, 4.816, 1.277], [-2.085, 3.612, 2.112], [0.0, 0.0, 2.112], [2.085, 3.612, 2.112], [-2.085, 3.612, 4.666], [0.0, 0.0, 4.666], [2.085, 3.612, 4.666], [-4.17, 4.816, 5.5], [-2.085, 1.204, 5.5], [0.0, 4.816, 5.5], [2.078, 1.206, 8.044], [4.163, 4.818, 8.044], [-0.007, 4.818, 8.044], [2.078, 3.613, 8.883], [6.248, 3.613, 8.883], [-2.092, 3.613, 8.883], [2.073, 3.605, 11.429], [-2.098, 3.605, 11.429], [6.243, 3.605, 11.429], [2.073, 1.198, 12.268], [4.158, 4.81, 12.268], [-0.012, 4.81, 12.268], [2.071, 1.235, 15.056], [-0.014, 4.847, 15.056], [4.156, 4.847, 15.056], [-2.099, 3.631, 16.226], [6.242, 3.631, 16.226], [2.071, 3.631, 16.226], [2.071, 6.017, 17.763], [-0.014, 2.405, 17.763], [4.156, 2.405, 17.763], [2.071, 3.579, 19.103], [-2.099, 3.579, 19.103], [6.242, 3.579, 19.103], [2.071, 1.175, 20.581], [4.156, 4.787, 20.581], [-0.014, 4.787, 20.581], [2.071, 3.6, 21.94], [-2.099, 3.6, 21.94], [6.242, 3.6, 21.94], [-0.014, 2.406, 23.414], [2.071, 6.017, 23.414], [4.156, 2.406, 23.414], [2.07, 3.602, 24.776], [-2.1, 3.602, 24.776], [6.24, 3.602, 24.776]]}}], "notes_on_the_results": {"notes": ["at electron barriers under 0.18 eV the Fermi level is inside r²SCAN's own conduction band, whose electrons may hold the barrier up", "the search could add or remove atoms at the chemical potentials given, as if from a reservoir, and the interface energy includes what that gained; had the two crystals been their only source, with pure elements left over, the same cells would give 0.61 J/m², or less if those elements reacted in turn", "the calculated gap is 0.2 to 0.4 eV narrower than the measured one"]}, "run_times": ["structure search with the learned potential PET-MAD (81 atoms): 685 s on 16 vCPUs (AMD EPYC).", "r²SCAN relaxation in our DFT code (81 atoms): 110 s on 16 vCPUs (Intel Xeon).", "r²SCAN single point in our DFT code (81 atoms): 355 s on 16 vCPUs (AMD EPYC)."]}